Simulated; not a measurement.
{"formula": "ScF3", "space_group": "Pm-3m", "property": "surface energy and band edges", "of": {"face": "(1 1 0)", "termination": "half a plane of F, with ScF at 1.42 Å beneath it as cut"}, "method": {"name": "r²SCAN on a slab, with HSE06 for the band edges that are marked so", "program": "dft", "known_error": "In our tests on ten faces, ionisation energies were on average 0.4 eV off in HSE06 and 0.8 in r²SCAN, and up to 1.1 and 1.7 too low (MgO), and seven faces' affinities 0.3 and 0.4 eV off on average, and up to 0.9 and 1.2; the surface energy is untested."}, "notes": ["The band edges are the crystal's own, and leave out the face's states in the gap.", "The cut leaves half of one plane on each side, and a face that ends in a whole plane can have very different values.", "The cut breaks 8.7 Sc–F (2.01 Å) bonds per nm², for the two new faces together.", "The slab is bare and stoichiometric. A learned potential (PET-OMat) chose its cut and starting positions, from which r²SCAN relaxed it, with its middle held. A reconstruction may have been missed.", "The remaining notes are on the crystal's structure and ground state.", "The gap of a halide in r²SCAN is typically 25 to 35% too narrow, by our tests."], "caution": "Some of these results are doubtful; see the notes after them.", "structure": {"cell": {"a": 4.03}, "sites": [["Sc", "1a", 0, 0, 0], ["F", "3d", 0.5, 0, 0]], "relaxed_in": "r²SCAN", "starting_structure": "a measured one from the Crystallography Open Database", "slab": {"atoms": 28, "thickness_A": 19.9, "surface_cell": {"a": 4.03, "b": 5.7, "gamma": 90.0}}}, "values": {"surface_energy_J_per_m2": 0.82, "ionisation_energy_eV": 11.79, "electron_affinity_eV": 4.81, "ionisation_energy_hse06_eV": 13.05, "electron_affinity_hse06_eV": 4.25, "gap_at_face_eV": 5.84, "filled_surface_states_above_valence_top_eV": 1.14, "tensile_surface_stress_averaged_over_directions_N_per_m": -0.7, "outer_atoms_move_out_from_slab_middle_A": {"F": 0.23}}, "ground_state": {"method": "r²SCAN", "program": "dft", "energy_above_hull_meV_per_atom": 0, "magnetic_order": "none"}, "notes_on_the_results": {"notes": ["Relaxing moves F atoms by up to 1.1 Å, so the values are of a face that has rearranged, and may no longer end as it was cut.", "The gap is wider than any in our tests, so the band edges may be off by more than in those.", "The surface stress isn't converged with thickness: a thinner slab gives -0.9 N/m."]}, "run_times": {"this_property": ["The learned potential PET-OMat, first guess at the structure, which DFT may not use (4 atoms): 9 s on 4 vCPUs (AMD EPYC).", "The learned potential PET-OMat, screening and relaxations of candidate slabs, 3 runs (at most 128 atoms): from 41 s (1 face) to 3.2 min (7 faces) on 16 vCPUs, summing to 5.2 min.", "r²SCAN relaxation in a fixed cell, 4 runs (cell with vacuum): from 11 s (32 atoms, 9 k-points, 5 steps) to 63 s (56 atoms, 6 k-points, 12 steps) on 16 vCPUs (AMD EPYC), summing to 1.9 min.", "r²SCAN relaxation in a fixed cell (20 atoms, 12 k-points, cell with vacuum, 4 steps): 30 s on 4 vCPUs (AMD EPYC).", "r²SCAN single point, 8 runs: from 3 s (8 atoms, 96 k-points) to 41 s (28 atoms, 20 k-points, cell with vacuum) on 4 vCPUs, summing to 2.2 min.", "r²SCAN single point, 2 runs (cell with vacuum): 13 s (48 atoms, 16 k-points) and 28 s (56 atoms, 12 k-points) on 16 vCPUs (AMD EPYC).", "r²SCAN single point with band energies, 2 runs (cell with vacuum): 26 s (48 atoms, 16 k-points, bands at 17 k-points) and 29 s (28 atoms, 20 k-points, bands at 33 k-points) on 16 vCPUs (AMD EPYC).", "r²SCAN single point with band energies (4 atoms, 5×5×5 k-mesh, bands at 1 k-point): 4 s on 4 vCPUs (AMD EPYC).", "HSE06 single point with band energies (4 atoms, 5×5×5 k-mesh, bands at 1 k-point): 7 s on 16 vCPUs (AMD EPYC).", "HSE06 single point, 2 runs (9 k-points, cell with vacuum): 86 s (20 atoms) and 2.1 min (32 atoms) on 16 vCPUs (AMD EPYC).", "Together these used 3.5 vCPU-hours.", "These runs were for 3 cuts of its faces together."]}}